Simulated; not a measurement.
{"formula": "Zn3(BO3)(PO4)", "space_group": "Cm", "property": "lattice thermal conductivity", "of": {"temperature_K": 600}, "method": {"name": "the phonons' Boltzmann equation with three-phonon, four-phonon and isotope scattering, and wave-like tunnelling between branches, on forces from r²SCAN", "program": "The DFT code, phono3py 4.13 and FourPhonon 1.3, with our own scripts for the force constants", "known_error": "In our test of r²SCAN near 300 K on 7 crystals with such strongly damped phonons, it was typically a factor of 1.4 from the measured value, and mostly too low."}, "notes": ["The conductivity is a mean over directions, for the perfect lattice as it is at 0 K, whether or not that survives to this temperature.", "The force constants were fitted to the forces in 142 randomly displaced supercells, with Born charges found by perturbation theory with r²SCAN.", "The strongest bonds set the cubic forces' share, which says little of a loosely held atom.", "The carriers' medians are weighted by the heat that each mode carries, and that of the free path needn't be the product of the other two. These medians follow whichever modes still carry the heat, so more scattering can raise them.", "Branches are counted from the lowest at each wavevector.", "The phonons' mesh has 270 wavevectors, and a listed mode's share of the heat is that of all its equivalent wavevectors together. The modes nearest Γ also stand for the longer waves that the mesh misses, so their shares, and those of the lowest frequencies, depend on the mesh. The four-phonon rates are sampled at random, so the lifetime and share of a mode that is scattered mostly that way can be far off.", "Tunnelling between branches is in the conductivity, and is left out of the shares of the heat and of the medians.", "The grains' walls are taken to scatter every phonon. The values by axis within one grain have the bulk crystal's tunnelling.", "An element's sites are numbered in the order in which the structure lists them.", "Wavevectors q are in the reciprocal axes of the conventional cell.", "The remaining notes are on the crystal's structure and ground state.", "The gap in r²SCAN is typically 20 to 30% too narrow, by our tests."], "caution": "Some of these results are doubtful; see the notes after them.", "structure": {"cell": {"a": 9.727, "b": 12.738, "c": 4.891, "beta": 119.86}, "sites": [["Zn", "4b", 0, 0.1089, 0], ["Zn", "4b", 0.02, 0.363, 0.9976], ["Zn", "4b", 0.1911, 0.2493, 0.6926], ["B", "4b", 0.3603, 0.287, 0.3623], ["P", "2a", 0.1953, 0, 0.6937], ["P", "2a", 0.6498, 0, 0.6013], ["O", "2a", 0.0482, 0, 0.3604], ["O", "2a", 0.1471, 0, 0.95], ["O", "2a", 0.5678, 0, 0.2373], ["O", "2a", 0.8303, 0, 0.7387], ["O", "4b", 0.0996, 0.4003, 0.7034], ["O", "4b", 0.2087, 0.2825, 0.3156], ["O", "4b", 0.2918, 0.1005, 0.7286], ["O", "4b", 0.3864, 0.2798, 0.1091], ["O", "4b", 0.4886, 0.294, 0.6638]], "relaxed_in": "r²SCAN", "starting_structure": "a measured one from the Crystallography Open Database"}, "values": {"conductivity_W_per_m_K": 1.2, "conductivity_by_axis_W_per_m_K": {"a": 1.2, "b": 1.1, "c": 1.4}, "principal_conductivities_W_per_m_K": [1.1, 1.2, 1.4], "isotopically_pure_conductivity_W_per_m_K": 1.2, "conductivity_in_100_nm_grains_W_per_m_K": 1.2, "conductivity_by_axis_within_one_100_nm_grain_W_per_m_K": {"a": 1.1, "b": 1.0, "c": 1.3}, "frequency_below_which_heat_is_carried_in_100_nm_grains_cm-1": {"50%": 59, "90%": 282}, "percent_of_heat_by_the_lowest_three_branches_in_100_nm_grains": 61, "lattice_thermal_diffusivity_mm2_per_s": 0.37, "isochoric_heat_capacity_MJ_per_m3_K": 3.29, "heat_carriers": {"median_free_path_nm": 3.3, "median_speed_km_per_s": 2.4, "median_lifetime_ps": 1.2, "percent_of_heat_capacity_that_carries_half_the_heat": 0.7}, "frequency_below_which_heat_is_carried_cm-1": {"50%": 55, "90%": 266}, "percent_of_heat_by_frequency_cm-1": {"0 to 100": 71, "100 to 200": 15, "200 to 300": 5, "300 to 400": 2, "400 to 500": 1, "500 to 600": 0, "600 to 700": 1, "700 to 800": 0, "over 800": 5}, "percent_of_heat_by_branch": {"1": 18, "2": 30, "3": 17, "4": 3, "5": 2, "6": 3, "7 to 72": 27}, "modes_that_carry_the_most_heat": [{"branch": 2, "at": "q = (0, 1/3, 1/9)", "equivalent_wavevectors": 4, "frequency_cm-1": 43, "speed_km_per_s": 3.2, "lifetime_ps": 5.7, "percent_of_heat": 4.3}, {"branch": 3, "at": "q = (0, 0, 1/9)", "equivalent_wavevectors": 2, "frequency_cm-1": 53, "speed_km_per_s": 5.7, "lifetime_ps": 3.0, "percent_of_heat": 4.0}, {"branch": 3, "at": "q = (1/5, 0, 0)", "equivalent_wavevectors": 2, "frequency_cm-1": 52, "speed_km_per_s": 6.0, "lifetime_ps": 2.6, "percent_of_heat": 3.6}, {"branch": 2, "at": "q = (0, 1/3, 0)", "equivalent_wavevectors": 2, "frequency_cm-1": 26, "speed_km_per_s": 2.9, "lifetime_ps": 8.7, "percent_of_heat": 3.5}, {"branch": 2, "at": "q = (1/5, 1/3, 0)", "equivalent_wavevectors": 4, "frequency_cm-1": 41, "speed_km_per_s": 3.1, "lifetime_ps": 3.7, "percent_of_heat": 2.7}, {"branch": 2, "at": "q = (0, 0, 1/9)", "equivalent_wavevectors": 2, "frequency_cm-1": 27, "speed_km_per_s": 3.1, "lifetime_ps": 6.5, "percent_of_heat": 2.6}, {"branch": 2, "at": "q = (1/5, 0, 0)", "equivalent_wavevectors": 2, "frequency_cm-1": 22, "speed_km_per_s": 2.8, "lifetime_ps": 8.6, "percent_of_heat": 2.6}, {"branch": 2, "at": "q = (1/5, 0, −1/9)", "equivalent_wavevectors": 2, "frequency_cm-1": 27, "speed_km_per_s": 3.4, "lifetime_ps": 5.0, "percent_of_heat": 2.3}], "heat_capacity_weighted_anharmonic_linewidth_percent_of_frequency": 7.6, "cubic_forces_at_classical_thermal_displacements_percent_of_harmonic": 20, "four_phonon_percent_of_heat_carrying_phonons_scattering": 35, "tunnelling_percent_of_conductivity": 59}, "ground_state": {"method": "r²SCAN", "program": "dft", "energy_above_hull_meV_per_atom": 5, "magnetic_order": "none"}, "notes_on_the_results": {"notes": ["The direction of the lowest principal value lies along b.", "The conductivity would be 32% higher without four-phonon scattering, and unchanged in the relaxation-time approximation.", "Our own correction for the longest sound waves, which phono3py's mesh samples poorly, gives 7% of the conductivity.", "Tunnelling isn't calculated again for the mean values without four-phonon scattering, with one isotope of each element and in grains, but is held at 0.71 W/(m K).", "By the fitted force constants, the lowest optical mode at Γ is 65 cm⁻¹, with 53% of its kinetic energy on O (17% on O5 and 16% on O3) and 37% on Zn (26% on Zn2); and the lowest mode of the waves that double the cell, at q = (1/2, 1/2, 0), is 34 cm⁻¹, moving the atoms mostly along c, with 57% of its kinetic energy on Zn (37% on Zn2 and 14% on Zn3) and 33% on O (11% on O5). Under 40 cm⁻¹ the fit can be off by tens of cm⁻¹, and can hide a weak instability.", "At 600 K its phonons are strongly damped. Heat then also shifts their frequencies, which is left out, and can change the value by a third or more.", "A separate calculation of its harmonic spectrum, by frozen waves, found no imaginary mode at its own wavevectors."]}, "run_times": {"this_property": ["Drawing of randomly displaced supercells: 6 s on 4 vCPUs (AMD EPYC).", "r²SCAN single point, 140 runs: from 6 s (72 atoms, 6 k-points) to 53 s (120 atoms, 4 k-points) on 16 vCPUs (AMD EPYC), summing to 37 min.", "r²SCAN single point, 6 runs (72 atoms, 4 k-points): 15 to 22 s each on 4 vCPUs (AMD EPYC), summing to 1.8 min.", "r²SCAN DFPT permittivity and Born charges with their ground state (24 atoms, 45 k-points, further k-points of its own for the field's response): 24 s on 16 vCPUs (AMD EPYC).", "phono3py and FourPhonon, phonon Boltzmann transport with three-phonon scattering and randomly sampled four-phonon processes, after a fit of force constants to given forces (24 atoms, 270 three-phonon q-points): 17 min on 16 vCPUs (AMD EPYC).", "Together these used 15 vCPU-hours."]}}